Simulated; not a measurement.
{"formula": "LiCaOCl", "space_group": "P6_3mc", "property": "refractive index and optical absorption", "method": {"name": "r²SCAN by independent particles, moved to HSE06's gap, without excitons, local fields, phonons or spin–orbit coupling", "program": "dft", "known_error": "In our tests on 54 crystals with direct gaps over 1.2 eV, it missed the refractive index measured below the gap by 3% on average, while Abbe numbers were about a quarter too high, and absorption near the edge was often only half the measured."}, "notes": ["The remaining notes are on the crystal's structure and ground state.", "The gap in r²SCAN is typically 20 to 30% too narrow, by our tests."], "structure": {"cell": {"a": 3.693, "c": 11.598}, "sites": [["Li", "2a", 0, 0, 0], ["Ca", "2b", "1/3", "2/3", 0.2119], ["O", "2a", 0, 0, 0.1544], ["Cl", "2b", "1/3", "2/3", 0.8998]], "relaxed_in": "r²SCAN", "starting_structure": "a calculated one from the Open Quantum Materials Database"}, "values": {"refractive_index_at_long_wavelengths": 1.7, "electronic_permittivity": 2.9, "refractive_index_at_589_nm": 1.73, "refractive_index_at_589_nm_by_polarisation": {"across c": 1.74, "along c": 1.69}, "birefringence_at_long_wavelengths": 0.052, "birefringence_at_589_nm": 0.055, "abbe_number": 44, "onset_of_direct_absorption_at_1_per_μm_eV": 6.06, "onset_above_band_gap_eV": 0.33, "onset_of_direct_absorption_at_10_per_μm_eV": 6.92, "direct_absorption_at_589_nm_per_μm": 0, "efficiency_of_an_ideal_solar_cell_0.5_μm_thick_by_direct_absorption_percent": 0.0}, "ground_state": {"method": "r²SCAN", "program": "dft", "energy_above_hull_meV_per_atom": 65, "magnetic_order": "none"}, "notes_on_the_results": {"notes": ["Every transition is moved up by 0.84 eV, which makes the least direct gap 6.02 eV, as in HSE06. The band gap in HSE06 is 5.73 eV, and without phonons nothing is absorbed between the two.", "The transition across r²SCAN's least direct gap, at Γ, is allowed: its Kane energy 2|p|²/m is 1.51 eV, as a mean over polarisations (0.00 across c and 4.5 along c). Another strong transition lies only 0.04 eV higher, and isn't counted.", "The polarisations' onsets lie close together: their spread, from where one reaches 1 per μm to where all do, is 0.04 eV.", "Up to 13 eV, the mean ε₂, smoothed by 0.1 eV, has 5 peaks, of which the lowest in energy and the most prominent are 3.9 at 7.9 eV, 4.1 at 9.1 eV, 4.8 at 10.3 eV and 5.2 at 10.9 eV.", "The onsets share the error of HSE06's gap. In our tests on crystals other than halides to which it gave 4 to 6 eV, HSE06 missed 14 measured band gaps by 0.4 eV on average, nearly always too narrow, and 28 edges of absorption by as much, either way."]}, "run_times": {"this_property": ["HSE06 single point with band energies (8 atoms, 50 k-points, bands at 4 k-points): 12 s on 16 vCPUs (Intel Xeon).", "r²SCAN single point with independent-particle optics (8 atoms, 192 k-points, 65 bands, k·p interpolation between the k-points): 41 s on 4 vCPUs (Intel Xeon).", "r²SCAN single point with independent-particle optics (8 atoms, 192 k-points, 1 k-point for the optics, 28 empty bands): 15 s on 4 vCPUs (Intel Xeon).", "Together these used 6.9 vCPU-minutes."]}}